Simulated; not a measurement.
{"formula": "Hg2BeTe3", "space_group": "Cmc2_1", "property": "point defect", "of": {"defect": "Gd on Hg's site"}, "method": {"name": "HSE06 supercell at one k-point, with the atoms held where r²SCAN+rVV10 left them after a search in PBEsol, and corrected for its size, with the 4f electrons of Gd held in the core, as many as Gd³⁺ has", "program": "VASP 6.6.1, with our DFT code for the band gap and the permittivities, and pydefect 0.10.1 for the correction", "known_error": "This sort of defect wasn't checked systematically, but donors' levels deeper than 0.1 eV were 0.3 eV from measured ones on average, and anion vacancies' 0.5 eV; any level at which the 4f shell of Gd gains or loses an electron is missing, and so is any charge that needs one."}, "notes": ["Charges from +1 to −1 were calculated, in a supercell of 48 atoms whose images lie 10.5 Å apart. There, at one mean-value k-point, away from Γ, VASP relaxed ten defect structures with PBEsol, and then, with r²SCAN+rVV10, the best at each charge that the defect held. A relaxation stops, often at its first step in the second functional, once it is predicted to gain under 4 meV more in the first or 8 meV in the second, and that gain is counted. One that runs out of steps may have up to 50 meV left. The size correction (after Kumagai and Oba) uses a static permittivity of 15.8 to 15.9 by axis.", "The 4f electrons of Gd are held in the core, so any band edge, level or trapping that they would bring is left out.", "Only the nearest neighbours are listed, so longer bonds may be left out.", "A shallow level's depth isn't the hybrid's own, since the model takes its mass and permittivity from the study in r²SCAN.", "The remaining notes are on the crystal's structure and ground state.", "Without spin–orbit coupling, a narrow gap in r²SCAN+rVV10 of a compound of Sb, Te, Hg or Tl can be too wide as well as too narrow.", "With spin–orbit coupling a gap in r²SCAN+rVV10 is usually too narrow, so it needn't be nearer the real one than the gap without."], "values": {"host_band_gap_eV": 1.22, "stable_charges": [1, 0], "transition_levels": [{"charges": "+1/0", "above_valence_band_eV": 1.22, "below_conduction_band_eV": 0.0, "kind": "shallow donor"}]}, "structure": {"cell": {"a": 13.102, "b": 7.596, "c": 7.195}, "sites": [["Hg", "8b", 0.1584, 0.1696, 0], ["Be", "4a", 0, 0.3459, 0.494], ["Te", "4a", 0, 0.3686, 0.8377], ["Te", "8b", 0.1506, 0.1866, 0.391]], "relaxed_in": "r²SCAN+rVV10", "starting_structure": "a calculated one from the Open Quantum Materials Database"}, "ground_state": {"method": "r²SCAN+rVV10", "program": "our DFT code", "energy_above_hull_meV_per_atom": 13, "magnetic_order": "none"}, "notes_on_the_results": {"notes": ["VASP then ran HSE06 on three of the defect's structures and on the perfect cell, with the atoms held. Those are the states that were stable in r²SCAN or might become so, and the hybrid hasn't tested any other charge. The valence-band top is the perfect cell's highest level, moved by r²SCAN's step from its k-point to the true top, and the gap of 1.2 eV is HSE06's by our DFT code. These values leave out spin–orbit coupling, which narrows the ground state's gap by 0.25 eV.", "As the Fermi level rises through the gap, the defect's charge goes from +1 to 0. (+1/0) is shallow: no deeper state of its electron was found, and a hydrogen-like model with a calculated band mass of 0.1 free-electron masses binds it by under 0.01 eV. No negative state was found to be stable in the gap (though the crossing (+1/−1) lies only 0.17 eV inside the conduction band).", "Counting from the valence-band top, the study from r²SCAN+rVV10's energies, in the same gap, has (+1/0) shallow, under 0.01 eV from the conduction-band bottom by a hydrogen-like model.", "At a charge of +1, it has 4 Te at 2.94 to 3.08 Å, where Hg had 4 Te at 2.82 Å, and lies 0.6 Å off the site."]}, "run_times": {"this_property": ["Our DFT code, r²SCAN single point, 2 runs (12 atoms): 13 s (36 k-points) and 36 s (120 k-points) on 4 vCPUs (AMD EPYC).", "Our DFT code, r²SCAN single point with band energies (12 atoms, 72 k-points, bands at 76 k-points): 22 s on 16 vCPUs (Intel Xeon).", "Our DFT code, r²SCAN single point with band energies, 2 runs (12 atoms, bands at 4 k-points): 16 s (64 k-points) and 22 s (72 k-points) on 4 vCPUs.", "Our DFT code, HSE06 single point with band energies (12 atoms, 48 k-points, bands at 1 k-point): 4.3 min on 16 vCPUs (AMD EPYC).", "Our DFT code, r²SCAN DFPT Γ-point phonons, permittivity and Born charges with their ground state (12 atoms, 72 k-points, further k-points of its own for the field's response): 1.9 min on 16 vCPUs (AMD EPYC).", "pydefect, finite-size charge corrections, 14 runs: 2 to 4 s each on 4 vCPUs (AMD EPYC), summing to 35 s.", "Its runs, timed or not, include those on the perfect crystal, and the semilocal search for the defect's structures."]}}